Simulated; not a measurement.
{"material": "amorphous Zr₂Al₂O₇", "defect": "As in place of Al", "method": "These results are calculated by density functional theory, in the hybrid HSE06 unless a key names another functional. The film is modelled by 6 periodic cells, with no surface, which were chosen from 8 for a low energy and a wide gap. First the learned potential PET-MAD-S 1.6 quenched them from the melt at about 60 K/ps, with springs to keep hot anions from pairing. r²SCAN then aged each by keeping whichever of over 100 local disturbances lowered it, and r²SCAN+rVV10 relaxed it to zero stress. Plain r²SCAN then relaxed its atoms once more. Each site is a random Al atom of a cell. The film only relaxes about the defect, and isn't melted or annealed with it, so an impurity that was there during growth may be bonded otherwise. Our plane-wave PAW DFT code relaxed each charge at fixed volume and spin, first in r²SCAN (500 eV) from distorted starts and from the neighbouring charges' structures, and then in HSE06 (450 eV) from the best of those, at Γ. Spin–orbit coupling and zero-point motion are left out. Charged cells have Kumagai and Oba's correction, and vertical levels that of Gake et al., both in our own code, with the film's dielectric constants from perturbation theory in r²SCAN, at Γ in one to three of its cells.", "known_error": "In our tests, mostly on vacancies, H and main-group guests in oxides and nitrides, a site's thermodynamic level in HSE06 moved by 0.05 eV in VASP at the same structures (root mean square), by 0.2 in a cell four times as large, and by 0.2 with 60% more starts, which moved a mean of six sites by 0.1. Most hardly moved, and a few by 1 eV or more. Those starts moved HSE06's vertical levels by 0.4 eV, and formation energies in both HSE06 and r²SCAN by 0.2, apart from two sites in Si₃N₄. Where we compared them, HSE06's gaps of such cells lay from about 1.5 eV under measured ones (SiO₂ and AlN) to about 1 over (Nb₂O₅), so whether a level near an edge is in a real film's gap isn't settled.", "check_against_measurements": "In HSE06, eleven vertical levels in amorphous oxides were 0.9 eV from measured absorption, photoemission and detrapping energies (root mean square), which misses our bar of 0.6, though an absorption also has the attraction that these leave out. The error in a change was 1.2 eV, against 2.1 for predicting none. HSE06's thermodynamic levels in two silicate glasses failed against redox potentials in melts: under 80% of pairs were in order, and changes were worse than predicting none. A melt compensates each charge and these cells don't, and the errors follow the defect's charge, by about 1 eV for each unit.", "definitions": "A level is the Fermi level at which two relaxed charges are equal in energy, whatever barrier lies between them. A vertical level keeps the atoms of its first charge, and has no attraction between electron and hole. Each method's edges are its own highest filled and lowest empty levels of the same cell with nothing added. They can be tail states, and they and the film's own traps can lie on the miscoordinated atoms that a fast quench leaves. U is the level at which a charge gains an electron less that at which it loses one. It is given only at sites where every carrier is on or beside the defect, and the spin on the As changes in both steps with no bond between anions made or broken, so its mean needn't be the difference of the mean levels. A carrier counts as spread if under about half of it lies in a sphere of 15 atoms' volume. So small a cell can't hold a shallow, hydrogen-like state. A state with no unpaired electron is spin-restricted. Each method has its own state of each charge, which is the lowest that it found, except that one with a spread carrier has to be 0.7 eV lower to count, and one with a carrier trapped elsewhere 0.5 eV. Charges that weren't tried can be lower, as the film itself can trap further carriers. A bond is any contact within 0.45 Å of the covalent radii's sum that no third atom bridges at over 80°. Formation energies have the Fermi level at the method's own valence edge, and exchange atoms with black As and fcc Al. They leave out what the glass itself gained, where undoing the defect shows a gain. If the As held all the change, its formal valence would be the charge plus 3. An atom's spin or share is that in its Voronoi cell.", "charges_tried": ["+2", "+1", "0", "−1"], "site": "2 of 6", "place_angstrom": [10.39, 1.71, 5.35], "bonds_of_the_Al_that_was_there_in_r2scan": "O at 1.76, O at 1.76, O at 1.78, O at 1.82 Å", "the_host_cells_atoms_by_number_of_bonds_in_r2scan": {"Al": {"4": 7, "5": 10, "6": 3}, "O": {"2": 1, "3": 44, "4": 24, "5": 1}, "Zr": {"5": 1, "6": 4, "7": 10, "8": 5}}, "structure_before_relaxing_made_from_the_r2scan_host": {"lattice_angstrom": [[10.906, -0.056, -0.169], [-0.057, 10.584, 0.031], [-0.17, 0.031, 10.558]], "positions_angstrom": {"Al1": [3.55, 3.93, 9.39], "Al2": [6.1, 5.06, 1.66], "Al3": [6.37, 8.73, 8.16], "Al4": [2.34, 6.41, 5.36], "Al5": [7.37, 2.56, -0.12], "Al6": [3.26, 8.27, 7.89], "Al7": [9.19, 10.02, 7.3], "Al8": [7.34, 7.09, 10.39], "Al9": [6.21, 3.18, 7.43], "Al10": [3.85, 9.82, 2.45], "Al11": [1.69, 1.82, 9.35], "Al12": [5.55, 7.2, 3.31], "Al13": [10.15, 10.46, 10.35], "Al14": [8.52, 5.2, 7.94], "Al15": [9.75, 10.48, 2.83], "Al16": [2.32, 9.44, 0.17], "Al17": [3.51, 9.02, 5.2], "Al18": [0.51, 7.87, 9.12], "Al19": [1.7, 11.08, 6.83], "O20": [8.63, 7.05, 11.61], "O21": [9.28, 9.27, 5.56], "O22": [7.06, 4.76, 7.01], "O23": [3.32, 0.02, 4.25], "O24": [10.43, 8.75, 7.73], "O25": [4.67, 5.93, 2.3], "O26": [8.99, 6.41, 6.73], "O27": [6.18, 1.02, -0.25], "O28": [7.41, 1.8, 1.68], "O29": [6.36, 7.21, 7.3], "O30": [5.49, 0.22, 2.3], "O31": [6.04, 6.27, 0.26], "O32": [1.94, 3.55, 8.69], "O33": [9.99, 4.17, 8.03], "O34": [9.24, 3.93, 2.27], "O35": [2.39, 9.46, 6.8], "O36": [4.09, 9.04, 0.71], "O37": [6.7, 1.2, 4.71], "O38": [6.93, 7.88, 4.49], "O39": [4.21, 8.38, 3.57], "O40": [0.64, 4.02, 0.69], "O41": [9.15, 10.62, 1.08], "O42": [0.5, 9.16, -0.08], "O43": [4.7, 9.33, 8.39], "O44": [0.96, 0.86, 5.25], "O45": [6.14, 3.69, 0.49], "O46": [4.06, 6.75, 8.67], "O47": [0.84, 3.34, 3.15], "O48": [7.54, 2.78, 8.6], "O49": [1.65, 8.02, 4.74], "O50": [10.92, 3.38, 5.59], "O51": [9.26, 1.2, 6.61], "O52": [9.32, 6.59, 4.29], "O53": [0.67, 1.4, 7.9], "O54": [0.88, 6.72, 7.64], "O55": [3.35, 5.02, 0.09], "O56": [2.49, 0.24, 9.57], "O57": [-0.05, 6.53, 10.08], "O58": [3.41, 3.38, 2.35], "O59": [6.54, 8.3, 1.95], "O60": [11.32, 0.77, 2.28], "O61": [11.07, 1.51, 10.19], "O62": [7.11, 5.95, 2.95], "O63": [2.27, 8.2, 9.41], "O64": [4.89, 4.11, 8.3], "O65": [5.38, 5.88, 4.95], "O66": [2.07, 9.42, 2.02], "O67": [2.35, 6.92, 1.37], "O68": [2.64, 5.55, 3.83], "O69": [3.66, 2.33, 10.12], "O70": [8.97, 2.99, 10.47], "O71": [9.2, 0.17, 8.93], "O72": [9.46, 1.5, 3.8], "O73": [3.62, 7.45, 6.23], "O74": [7.02, 8.71, 9.83], "O75": [3.27, 2.56, 4.76], "O76": [5.43, 3.31, 5.74], "O77": [3.28, 1.29, 7.22], "O78": [8.42, 4.11, 4.71], "O79": [0.2, 5.95, 2.46], "O80": [8.19, 5.76, 9.53], "O81": [10.3, 8.76, 2.85], "O82": [5.84, 3.52, 2.98], "O83": [8.05, 9.89, 3.18], "O84": [5.15, 9.82, 5.7], "O85": [5.7, 1.45, 7.48], "O86": [7.44, 9.72, 7.21], "O87": [2.92, 5.02, 6.4], "O88": [0.59, 5.84, 5.43], "O89": [3.26, 0.96, 1.84], "Zr90": [4.24, 4.26, 4.19], "Zr91": [4.08, 6.97, 0.2], "Zr92": [8.42, 7.77, 2.87], "Zr93": [4.92, 5.83, 7.11], "Zr94": [7.63, 2.58, 3.56], "Zr95": [2.12, 1.52, 3.42], "Zr96": [1.18, 7.86, 2.78], "Zr97": [10.49, 2.47, 1.46], "Zr98": [7.51, 5.91, 5.24], "Zr99": [4.69, 1.32, 5.65], "Zr100": [6.97, 10.15, 1.22], "Zr101": [7.13, 9.82, 5.18], "Zr102": [10.48, 7.59, 5.98], "Zr103": [9.57, 2.16, 8.51], "Zr104": [4.47, 0.68, 8.89], "Zr105": [0.96, 4.65, 7.22], "Zr106": [4.93, 2.12, 1.46], "Zr107": [10.36, 4.63, 3.93], "Zr108": [2.13, 4.92, 1.82], "Zr109": [9.77, 5.38, 10.95], "As110": [10.39, 1.71, 5.35]}}, "gap_in_hse06_ev": 5.45, "gap_in_r2scan_ev": 4.21, "levels": [{"charges": "+2/+1", "above_valence_edge_in_hse06_ev": 3.41, "below_conduction_edge_in_hse06_ev": 2.04, "above_valence_edge_in_r2scan_ev": 2.53}, {"charges": "+1/0", "above_valence_edge_in_hse06_ev": 1.63, "below_conduction_edge_in_hse06_ev": 3.82, "above_valence_edge_in_r2scan_ev": 0.83}, {"charges": "0/−1", "above_valence_edge_in_hse06_ev": 5.01, "below_conduction_edge_in_hse06_ev": 0.44, "above_valence_edge_in_r2scan_ev": 4.1}, {"charges": "+2/0", "above_valence_edge_in_hse06_ev": 2.52, "below_conduction_edge_in_hse06_ev": 2.93, "above_valence_edge_in_r2scan_ev": 1.68}], "vertical_levels": [{"from_charge": "+1", "to_charge": "+2", "above_valence_edge_in_hse06_ev": 0.46, "below_conduction_edge_in_hse06_ev": 4.99}, {"from_charge": "+1", "to_charge": "0", "above_valence_edge_in_hse06_ev": 3.48, "below_conduction_edge_in_hse06_ev": 1.97}, {"from_charge": "0", "to_charge": "+1", "above_valence_edge_in_hse06_ev": 0.02, "below_conduction_edge_in_hse06_ev": 5.43}, {"from_charge": "−1", "to_charge": "0", "above_valence_edge_in_hse06_ev": 3.02, "below_conduction_edge_in_hse06_ev": 2.42}], "u_by_charge_in_hse06_ev": {"+1": -1.78, "0": 3.38}, "states_in_hse06": [{"charge": "+2", "unpaired_electrons": 0, "lowest_of_the_charges_tried_at_fermi_levels": "below 2.52 eV", "formation_energy_in_r2scan_ev": 2.24, "correction_included_in_hse06_ev": 0.6, "bonds_of_the_added_As": "O at 1.67, O at 1.69, O at 1.69, O at 1.71 Å", "unpaired_electrons_tried_in_either_method": [0], "starts": {"HSE06": 1, "r²SCAN": 9}, "largest_force_ev_per_angstrom": 0.023, "relaxed_positions_of_atoms_that_moved_over_0.15_angstrom": {"Al19": [1.73, 11.04, 6.98], "O34": [9.22, 3.78, 2.33], "O44": [0.87, 0.76, 5.36], "O49": [1.41, 7.9, 4.79], "O50": [10.87, 3.24, 5.54], "O72": [9.47, 1.42, 3.96], "O88": [0.54, 5.68, 5.51], "Zr105": [1.01, 4.74, 7.33]}}, {"charge": "+1", "unpaired_electrons": 1, "carriers": "on or beside the defect", "formation_energy_in_r2scan_ev": 4.77, "correction_included_in_hse06_ev": 0.19, "bonds_of_the_added_As": "O at 1.73, O at 1.75, O at 1.84, O at 1.85, Zr at 3.21 Å", "atoms_with_most_spin": [{"atom": "As110", "spin": 0.35}, {"atom": "O72", "spin": 0.21, "from_the_added_atom_angstrom": 1.8, "bonds": "As at 1.85, Al at 1.92, Zr at 2.24 Å"}, {"atom": "O50", "spin": 0.2, "from_the_added_atom_angstrom": 1.8, "bonds": "As at 1.84, Zr at 2.09, Zr at 2.21 Å"}], "other_minima": [{"uncorrected_energy_over_this_in_hse06_ev": 0.11, "unpaired_electrons": 1}, {"uncorrected_energy_over_this_in_hse06_ev": 0.31, "unpaired_electrons": 1}], "unpaired_electrons_tried_in_either_method": [1], "starts": {"HSE06": 3, "r²SCAN": 15}, "largest_force_ev_per_angstrom": 0.037, "relaxed_positions_of_atoms_that_moved_over_0.15_angstrom": {"Al4": [2.24, 6.33, 5.43], "Al5": [7.45, 2.41, 0.24], "Al9": [6.26, 3.31, 7.29], "Al13": [10.12, 10.56, 10.24], "Al14": [8.46, 4.99, 7.9], "Al17": [3.64, 9.06, 5.24], "Al18": [0.54, 8.02, 9.08], "O20": [8.59, 6.92, 11.53], "O22": [6.85, 5.01, 6.94], "O26": [9.02, 6.2, 6.7], "O27": [6.38, 0.99, -0.26], "O28": [7.34, 1.69, 1.87], "O29": [6.29, 7.39, 7.22], "O32": [2.03, 3.4, 8.78], "O33": [10.16, 4.45, 8.57], "O34": [9.16, 3.68, 2.35], "O42": [0.54, 9.34, -0.18], "O44": [0.95, 1.01, 5.28], "O45": [6.29, 3.67, 0.56], "O48": [7.98, 3.17, 7.9], "O49": [1.27, 7.77, 4.82], "O50": [10.79, 3.11, 6.59], "O51": [9.39, 1.1, 6.46], "O53": [0.74, 1.07, 7.98], "O56": [2.69, 0.34, 9.7], "O57": [0.05, 6.74, 10.14], "O69": [3.99, 2.38, 10.2], "O70": [8.9, 2.84, 10.36], "O71": [9.21, 0.33, 8.81], "O72": [9.34, 1.27, 3.88], "O76": [5.59, 3.28, 5.59], "O80": [8.13, 5.8, 9.4], "O81": [10.28, 8.72, 2.68], "O85": [5.81, 1.6, 7.5], "O87": [2.9, 5.06, 6.56], "O88": [0.52, 5.45, 5.57], "Zr103": [9.73, 2.26, 8.34], "Zr104": [4.6, 0.8, 8.9], "Zr105": [1.02, 4.75, 7.5], "Zr107": [10.29, 4.72, 3.79], "Zr109": [9.82, 5.42, 10.6], "As110": [10.38, 1.88, 5.29]}}, {"charge": "0", "unpaired_electrons": 0, "carriers": "on or beside the defect", "lowest_of_the_charges_tried_at_fermi_levels": "above 2.52 eV and below 5.01 eV", "formation_energy_in_r2scan_ev": 5.6, "bonds_of_the_added_As": "O at 1.75, O at 1.77, O at 1.80, Zr at 2.97 Å", "other_minima": [{"uncorrected_energy_over_this_in_hse06_ev": 0.06, "unpaired_electrons": 0}], "unpaired_electrons_tried_in_either_method": [0, 2], "starts": {"HSE06": 2, "r²SCAN": 34}, "largest_force_ev_per_angstrom": 0.035, "relaxed_positions_of_atoms_that_moved_over_0.15_angstrom": {"Al1": [3.61, 3.74, 9.51], "Al4": [2.19, 6.23, 5.52], "Al7": [9.37, 10.1, 7.2], "Al8": [7.26, 7.25, 10.62], "Al10": [4.0, 9.66, 2.26], "Al11": [1.55, 1.5, 8.95], "Al12": [5.45, 7.03, 3.53], "Al13": [10.16, 10.54, 10.11], "Al14": [8.36, 5.39, 8.02], "Al15": [9.85, 10.47, 2.68], "Al17": [3.65, 9.01, 5.3], "Al19": [1.83, 10.89, 6.5], "O20": [8.73, 6.87, 11.66], "O21": [9.46, 9.3, 5.49], "O23": [2.99, 0.08, 4.79], "O24": [10.24, 8.63, 7.77], "O25": [4.62, 5.8, 2.44], "O27": [6.39, 0.94, -0.43], "O30": [5.63, 0.0, 2.1], "O32": [2.03, 3.26, 8.8], "O33": [9.85, 4.51, 8.51], "O35": [2.45, 9.28, 6.77], "O36": [4.11, 8.9, 0.62], "O41": [9.27, 10.69, 0.94], "O44": [0.82, 1.16, 5.23], "O49": [1.28, 7.67, 4.83], "O50": [10.97, 2.94, 7.01], "O51": [9.23, 1.31, 6.39], "O53": [0.67, 0.54, 7.75], "O54": [0.96, 6.84, 7.58], "O56": [2.6, 0.3, 9.74], "O59": [6.92, 8.29, 1.56], "O60": [11.47, 0.77, 2.18], "O61": [11.03, 1.58, 9.94], "O68": [2.62, 5.42, 3.99], "O69": [4.05, 2.24, 10.28], "O71": [9.13, 0.33, 8.77], "O72": [9.42, 1.5, 3.33], "O74": [7.12, 8.76, 9.71], "O80": [8.0, 5.96, 9.58], "O81": [10.36, 8.74, 2.68], "O86": [7.55, 9.72, 7.05], "O87": [2.83, 5.03, 6.72], "O88": [0.46, 5.3, 5.71], "O89": [3.5, 0.83, 2.23], "Zr100": [7.18, 10.2, 1.0], "Zr101": [7.22, 9.89, 5.07], "Zr103": [9.49, 2.33, 8.46], "Zr105": [1.02, 4.75, 7.68], "Zr106": [5.07, 2.03, 1.55], "Zr109": [9.73, 5.35, 10.7], "As110": [10.43, 2.22, 5.45]}}, {"charge": "−1", "unpaired_electrons": 1, "carriers": "on or beside the defect", "lowest_of_the_charges_tried_at_fermi_levels": "above 5.01 eV", "formation_energy_in_r2scan_ev": 9.7, "correction_included_in_hse06_ev": -0.01, "bonds_of_the_added_As": "O at 1.80, O at 1.83, O at 2.21, Zr at 2.92 Å", "atoms_with_most_spin": [{"atom": "As110", "spin": 0.44}, {"atom": "O51", "spin": 0.16, "from_the_added_atom_angstrom": 2.2, "bonds": "Al at 1.86, Zr at 2.03, As at 2.21 Å"}, {"atom": "Zr107", "spin": 0.15, "from_the_added_atom_angstrom": 2.9, "bonds": "O at 2.07, O at 2.07, O at 2.11, O at 2.17, O at 2.20, O at 2.21, As at 2.92 Å"}], "other_minima": [{"uncorrected_energy_over_this_in_hse06_ev": -0.22, "unpaired_electrons": 1, "carriers": "some trapped elsewhere in the film"}, {"uncorrected_energy_over_this_in_hse06_ev": 0.1, "unpaired_electrons": 1}], "unpaired_electrons_tried_in_either_method": [1], "starts": {"HSE06": 3, "r²SCAN": 31}, "largest_force_ev_per_angstrom": 0.03, "relaxed_positions_of_atoms_that_moved_over_0.15_angstrom": {"Al4": [2.17, 6.25, 5.53], "Al8": [7.23, 7.25, 10.68], "Al11": [1.53, 1.6, 9.21], "Al12": [5.49, 7.01, 3.52], "Al14": [8.35, 5.39, 8.06], "Al17": [3.69, 9.03, 5.23], "O20": [8.71, 6.91, 11.69], "O24": [10.28, 8.72, 7.8], "O25": [4.61, 5.75, 2.48], "O27": [6.31, 0.95, -0.37], "O28": [7.26, 1.79, 1.63], "O30": [5.56, 0.08, 2.24], "O31": [5.89, 6.32, 0.38], "O32": [1.97, 3.32, 8.82], "O33": [9.84, 4.51, 8.54], "O35": [2.45, 9.42, 6.65], "O44": [1.08, 1.2, 5.24], "O49": [1.27, 7.7, 4.85], "O50": [10.86, 3.03, 6.9], "O51": [9.01, 1.27, 6.69], "O53": [0.66, 0.79, 7.92], "O54": [0.94, 6.9, 7.63], "O56": [2.62, 0.32, 9.7], "O59": [6.86, 8.28, 1.67], "O68": [2.6, 5.41, 4.01], "O69": [4.01, 2.31, 10.17], "O72": [9.38, 1.56, 3.17], "O80": [7.98, 5.97, 9.61], "O87": [2.79, 5.05, 6.74], "O88": [0.44, 5.41, 5.73], "Zr100": [7.07, 10.2, 1.09], "Zr103": [9.46, 2.27, 8.4], "Zr105": [0.93, 4.78, 7.68], "Zr109": [9.72, 5.35, 10.73], "As110": [10.51, 2.19, 5.34]}}]}